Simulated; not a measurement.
{"formula": "Mg2Au4ZnAl", "space_group": "R-3m", "property": "electric field gradients and quadrupole couplings", "method": {"name": "r²SCAN", "program": "dft", "known_error": "These runs use's own PAW data, which differ from the ground state's."}, "notes": ["The gradients are for atoms at rest. Vzz is the tensor's principal value of largest size. A coupling is the size of eQVzz/h, for the isotope's tabulated quadrupole moment Q (Stone, IAEA, INDC(NDS)-0833, 2021). A site's number counts its element's sites in the structure's order.", "Spin–orbit coupling is left out, which can move the gradients at and beside Au. In our tests it moved some heavy elements' by next to nothing, and Bi's in Bi₂Se₃ by over half."], "caution": "Some of these results are doubtful; see the notes after them.", "structure": {"cell": {"a": 4.538, "c": 22.267}, "sites": [["Mg", "6c", 0, 0, 0.2523], ["Au", "6c", 0, 0, 0.1273], ["Au", "6c", 0, 0, 0.3773], ["Zn", "3a", 0, 0, 0], ["Al", "3b", 0, 0, 0.5]], "relaxed_in": "r²SCAN", "starting_structure": "a calculated one from the Alexandria database"}, "values": {"sites": {"Mg": {"Vzz_1e21_V_per_m2": 0.02}, "Au1": {"Vzz_1e21_V_per_m2": 0.86, "asymmetry": 0.0, "Vzz_axis": "along c (along its bonds to Mg and Zn)", "isotope": "197Au", "quadrupole_coupling_size_MHz": 11.3, "highest_NQR_line_MHz": 5.66}, "Au2": {"Vzz_1e21_V_per_m2": -1.24, "asymmetry": 0.0, "Vzz_axis": "along c (along its bonds to Al and Mg)", "isotope": "197Au", "quadrupole_coupling_size_MHz": 16.4, "highest_NQR_line_MHz": 8.22}, "Zn": {"Vzz_1e21_V_per_m2": 0.23, "asymmetry": 0.0, "isotope": "67Zn", "quadrupole_coupling_size_MHz": 0.667, "highest_NQR_line_MHz": 0.2}, "Al": {"Vzz_1e21_V_per_m2": -0.17, "asymmetry": 0.0, "isotope": "27Al", "quadrupole_coupling_size_MHz": 0.601, "highest_NQR_line_MHz": 0.18}}}, "ground_state": {"method": "r²SCAN", "program": "dft", "energy_above_hull_meV_per_atom": 22, "magnetic_order": "none"}, "notes_on_the_results": {"notes": ["By Löwdin's projections in the DFT code, Au1's d orbitals hold 9.74 electrons, and dxy + dx²−y² − (dxz + dyz)/2 − dz² is −0.03, with z along the axis of Vzz; Au2's d orbitals hold 9.79 electrons, and dxy + dx²−y² − (dxz + dyz)/2 − dz² is +0.03, with z along the axis of Vzz. These counts move charge from anions to cations, so they compare only between sites with like neighbours, and to about 0.03 electron. A positive imbalance makes Vzz more positive, but uneven p orbitals, which aren't counted, often outweigh it.", "The gradient at Au1 and Au2 is less sure than the known error says. Those of linear gold(I) were 11 to 38% too small, and those of square-planar gold(III) up to 1.9 mm/s off, most of all where the measured one is near zero.", "At Mg, Zn and Al, a coarser mesh of k-points may change the gradient by up to a quarter, or by 0.04 × 10²¹ V/m² where it is small.", "At Mg the asymmetry comes out as 0.00, and 25Mg's coupling and highest NQR line as 0.11 and 0.033 MHz. Only Vzz is given as a value, and it shows only that the gradient is near zero, since in a metal so small a one may be mostly the k-mesh's noise."]}, "run_times": {"this_property": ["r²SCAN single point with electric field gradients (8 atoms, 2,916 k-points): 1.9 min on 4 vCPUs (Intel Xeon).", "r²SCAN single point with electric field gradients on a coarser k-mesh as a check (8 atoms, 1,372 k-points): 17 s on 4 vCPUs (Intel Xeon).", "r²SCAN single point (8 atoms, 864 k-points): 18 s on 4 vCPUs (AMD EPYC).", "Together these used 9.9 vCPU-minutes."]}}